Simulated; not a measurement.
{"formula": "ScZr3Ru4", "space_group": "Pmmm", "property": "electric field gradients and quadrupole couplings", "method": {"name": "r²SCAN", "program": "dft", "known_error": "In our tests on 74 crystals, 83 quadrupole couplings of various elements lay typically 10% from the measured ones, and within 25% four times in five, though small ones can be far off."}, "notes": ["The gradients are for atoms at rest. Vzz is the tensor's principal value of largest size. A coupling is the size of eQVzz/h, for the isotope's tabulated quadrupole moment Q (Stone, IAEA, INDC(NDS)-0833, 2021). A site's number counts its element's sites in the structure's order."], "caution": "Some of these results are doubtful; see the notes after them.", "values": {"sites": {"Sc": {"Vzz_1e21_V_per_m2": -0.39, "asymmetry": 0.2, "Vzz_axis": "along b", "isotope": "45Sc", "quadrupole_coupling_size_MHz": 2.05, "highest_NQR_line_MHz": 0.438}, "Zr1": {"Vzz_1e21_V_per_m2": 0.85, "asymmetry": 0.95, "isotope": "91Zr", "quadrupole_coupling_size_MHz": 3.61, "highest_NQR_line_MHz": 0.962}, "Zr2": {"Vzz_1e21_V_per_m2": null}, "Ru1": {"Vzz_1e21_V_per_m2": 2.3, "asymmetry": 0.43, "isotope": "101Ru", "quadrupole_coupling_size_MHz": 25.6, "highest_NQR_line_MHz": 7.44}, "Ru2": {"Vzz_1e21_V_per_m2": -1.19, "asymmetry": 0.75, "isotope": "101Ru", "quadrupole_coupling_size_MHz": 13.2, "highest_NQR_line_MHz": 3.63}, "Ru3": {"Vzz_1e21_V_per_m2": -0.32, "asymmetry": 0.8, "isotope": "101Ru", "quadrupole_coupling_size_MHz": 3.56, "highest_NQR_line_MHz": 0.974}}}, "structure": {"cell": {"a": 3.247, "b": 4.591, "c": 9.167}, "sites": [["Sc", "1a", 0, 0, 0], ["Zr", "1c", 0, 0, 0.5], ["Zr", "2r", 0, 0.5, 0.2448], ["Ru", "1f", 0.5, 0.5, 0], ["Ru", "1h", 0.5, 0.5, 0.5], ["Ru", "2s", 0.5, 0, 0.2529]], "relaxed_in": "r²SCAN", "starting_structure": "a calculated one from the Alexandria database"}, "ground_state": {"method": "r²SCAN", "program": "dft", "energy_above_hull_meV_per_atom": 1, "magnetic_order": "none"}, "notes_on_the_results": {"notes": ["In 10²¹ V/m², Vzz comes out as −0.31 (asymmetry 0.39) at Zr2. That isn't given as a value, since it changes much with the k-points.", "At Sc, a coarser mesh of k-points changes the gradient by 11%.", "At Zr1, Ru1, Ru2 and Ru3, a coarser mesh of k-points may change the gradient by up to a quarter, or by 0.04 × 10²¹ V/m² where it is small.", "Where the asymmetry is near 1, Vzz's sign and axis say little."]}, "run_times": {"this_property": ["r²SCAN single point with electric field gradients, 2 runs (8 atoms): 13 s (1,300 k-points) and 23 s (2,808 k-points) on 16 vCPUs (AMD EPYC)."]}}